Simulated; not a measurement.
{"material": "amorphous In₇₅Sn₂₅ oxide", "nominal_atomic_percent": {"In": 28.57, "O": 61.9, "Sn": 9.52}, "how_its_cells_were_made": "The learned potential PET-MAD-S 1.6 cooled 6 melts of about 98 atoms (starting temperature 3400 to 4000 K) at 75 to 260 K/ps, with its pressure corrected to DFT's, to 45% of their starting temperature, and then to 300 K in a few ps. VASP, in r²SCAN+rVV10 without spin, then relaxed each glass's atoms and volume at 0 K. Springs kept the hot anions from pairing. So fast a quench leaves more disorder than a real glass has, and the composition may really crystallise or unmix.", "cell": "Number 3 of 6. One cell's values scatter about the glass's.", "atoms_in_the_cell": {"In": 28, "O": 60, "Sn": 9}, "structure": {"method": "A learned potential's quench, last relaxed in r²SCAN+rVV10 by our DFT code.", "cubic_cell_side_angstrom": 10.786, "positions_angstrom": {"In": [[8.66, 7.81, 9.97], [4.72, 8.94, 10.37], [10.71, 7.31, 1.84], [4.07, 10.32, 7.34], [7.97, 8.3, 4.73], [5.85, 0.12, 4.32], [0.12, 3.61, 3.75], [1.54, 1.49, 8.36], [10.66, 10.39, 4.15], [3.03, 6.04, 10.67], [6.17, 2.72, 6.92], [3.8, 7.85, 4.92], [4.97, 2.86, 2.15], [6.17, 5.11, 9.93], [2.0, 2.92, 0.47], [6.98, 10.51, 8.09], [10.1, 1.4, 0.9], [5.97, 7.56, 2.14], [1.9, 7.62, 8.01], [7.82, 4.94, 2.2], [9.22, 2.1, 6.56], [7.38, 10.36, 1.33], [2.53, 5.51, 3.02], [10.1, 9.71, 7.19], [0.58, 4.73, 7.92], [7.55, 2.26, 10.09], [9.68, 4.65, 10.48], [5.38, 7.22, 7.6]], "O": [[5.89, 10.35, 6.25], [3.22, 10.55, 9.48], [4.25, 1.47, 3.68], [5.51, 9.09, 8.51], [0.48, 3.6, 9.75], [10.37, 8.61, 0.21], [4.53, 6.42, 3.45], [1.5, 6.1, 1.24], [7.02, 4.67, 6.23], [3.42, 4.3, 1.34], [7.34, 6.54, 3.53], [7.08, 8.44, 0.48], [1.1, 6.31, 6.61], [6.22, 5.66, 1.1], [1.56, 9.73, 1.69], [0.66, 9.03, 5.71], [6.67, 1.3, 2.56], [4.33, 3.0, 5.97], [5.68, 2.89, 0.07], [6.11, 3.99, 3.46], [0.9, 0.86, 10.41], [4.01, 9.76, 4.2], [9.14, 6.99, 6.0], [10.13, 1.83, 4.68], [8.64, 3.19, 0.9], [3.53, 8.31, 6.95], [9.71, 4.11, 6.8], [1.71, 0.67, 3.81], [0.85, 9.3, 8.53], [0.49, 2.84, 1.83], [9.27, 0.41, 2.59], [3.52, 1.37, 1.18], [6.08, 7.5, 5.6], [5.25, 4.1, 8.34], [2.56, 8.04, 10.08], [8.56, 0.53, 10.65], [9.9, 6.15, 8.84], [5.22, 1.21, 8.2], [2.04, 7.3, 4.02], [8.88, 10.1, 5.45], [7.75, 1.72, 8.03], [9.11, 6.19, 0.93], [2.56, 0.73, 6.61], [5.88, 0.07, 10.62], [3.01, 2.64, 9.42], [7.34, 1.79, 5.34], [10.0, 8.32, 3.53], [4.77, 6.71, 9.75], [7.97, 4.2, 9.22], [7.2, 6.64, 8.55], [10.52, 0.95, 7.59], [2.18, 3.68, 4.14], [6.85, 9.34, 3.21], [8.53, 9.2, 8.41], [2.49, 5.52, 8.67], [1.82, 3.28, 6.97], [4.39, 9.0, 1.61], [4.29, 5.78, 6.22], [0.12, 5.69, 3.58], [8.84, 3.81, 3.57]], "Sn": [[0.24, 7.16, 5.01], [1.31, 9.63, 10.47], [3.14, 10.55, 2.56], [8.46, 5.59, 7.37], [3.54, 4.27, 7.38], [4.45, 1.36, 10.07], [5.93, 5.55, 4.76], [8.28, 1.93, 3.59], [2.8, 1.97, 5.05]]}}, "density": {"method": "The volume that VASP's r²SCAN+rVV10 gave after the learned potential's quench.", "known_error": "It was 4% from the measured density (root mean square) in 45 oxide glasses and dense films.", "g_per_cm3": 6.94}, "thermal_conductivity": {"method": "Calculated by the harmonic theory of Allen and Feldman, in r²SCAN+rVV10 without spin, by our plane-wave PAW DFT code. That relaxed the cell's atoms again at its volume, to 0.003 eV/Å, and found its force constants by perturbation theory, at 500 eV and Γ. They were interpolated to 4×4×4 wavevectors, with the long-ranged forces of the Born charges. A mode's diffusivity sums its couplings to the others by the heat flux, and we gave that sum's delta function a Gaussian's standard deviation of 1 meV, which is four spacings of the lower half of the modes. The modes have Bose–Einstein statistics, and the structure is frozen at every temperature. Anharmonicity, the long free paths of sound waves, any electrons' heat and a film's interfaces are left out.", "known_error": "It usually reads low, and it failed its check on films. For about 55 bulk oxide glasses at room temperature, it gave a median 0.8 of the measured value, and 0.65 to 1.1 for eight in ten. About a quarter of those were measured as diffusivities, which we multiplied by our own heat capacities. For 19 oxide and nitride films the median was 0.8 too, but that range was 0.5 to 1.6, and it predicted the changes between one laboratory's films no better than assuming none. In–Zn and In–Ga–Zn oxides read 0.45 to 0.75, and no oxide of Hf or Zr could be checked. Other temperatures are nearly unchecked, and the cold values can be much lower still, as Si₃N₄'s was at 100 K.", "at_300_k_w_per_m_k": 0.765, "along_x_y_and_z_at_300_k_w_per_m_k": [0.773, 0.747, 0.775], "by_temperature_w_per_m_k": {"100 K": 0.435, "150 K": 0.568, "200 K": 0.659, "250 K": 0.722, "300 K": 0.765, "400 K": 0.817, "500 K": 0.845, "600 K": 0.861}}, "dielectric_response": {"method": "Perturbation theory in r²SCAN+rVV10 by our DFT code, on a shifted 2×2×2 mesh, with the ions' part from the harmonic modes at Γ. One soft mode can dominate that part in a cell.", "known_error": "These weren't themselves checked against measurements. In 356 oxide cells both constants were a median 2% above those of a method in VASP, whose static constant erred by about 25% against measured oxides. That one was 1.6 to 1.8 times too high for five of nine films with much La or Zr, and only 0.4 to 0.6 of the four highest measured constants, those of Nb₂O₅, SrTa₂O₆, LaLuO₃ and a bismuth borate.", "electronic_dielectric_constant": 4.53, "static_dielectric_constant": 17.7, "mean_born_charges_e": {"In": 3.31, "O": -2.15, "Sn": 4.05}}, "notes_on_the_results": {"remarks": ["1 of the 6 melts showed Bragg peaks at first, and ended amorphous only when cooled again, faster."]}, "run_times": ["r²SCAN+rVV10 relaxation, perturbation theory with a field and Allen–Feldman sums in our DFT code (97 atoms): 586 s on 16 vCPUs (AMD EPYC)."]}